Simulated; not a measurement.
{"formula": "La2RhSi", "space_group": "Amm2", "property": "relaxed structure and formation energy", "method": {"name": "r²SCAN", "program": "dft", "known_error": "On alloys and other crystals with few anions or none in our tests, it missed measured formation enthalpies by 0.05 eV per atom and volumes by 1.5% on average. Its competing phases and elements may have used any of our builds. Put on one zero, their energies agreed within 0.13 meV per atom in nine of ten, but about one magnetic run in fifty ended in another state."}, "notes": ["A learned potential took the relaxation's first steps, and DFT finished it. No distortion of lower symmetry was looked for, except any that an order of spins or orbitals brings, so the crystal may be unstable against one.", "The hull is built from a list of measured and predicted phases of these elements, in the same method. Most of those were relaxed by a learned potential and then loosely by DFT, which in a few left the potential's cell as it was.", "In our tests the cohesive energies of 22 transition metals missed by 0.4 eV per atom on average, and a compound carries its elements' errors in proportion.", "The states at the Fermi level are averaged over about 0.1 eV.", "A label such as La1 counts that element's sites, in the structure's order.", "The formation energy is relative to double hcp La, fcc Rh and diamond Si.", "Our list of phases has no other structure of this formula, so none was compared."], "structure": {"cell": {"a": 4.297, "b": 4.497, "c": 10.39}, "sites": [["La", "2a", 0, 0, 0], ["La", "2b", 0.5, 0, 0.288], ["Rh", "2a", 0, 0, 0.7143], ["Si", "2b", 0.5, 0, 0.5886]], "relaxed_in": "r²SCAN", "before_relaxation": {"source": "a calculated one from the Alexandria database", "space_group": "Amm2", "cell": {"a": 4.241, "b": 4.439, "c": 10.642}, "sites": [["La", "2a", 0, 0, 0], ["La", "2b", 0.5, 0, 0.2846], ["Rh", "2a", 0, 0, 0.7149], ["Si", "2b", 0.5, 0, 0.5827]]}}, "values": {"formation_energy_eV_per_atom": -0.8, "energy_above_hull_meV_per_atom": 49, "cohesive_energy_eV_per_atom": 5.29, "band_gap_eV": 0.0, "states_at_fermi_level_per_eV_per_atom": 1.0, "unenhanced_sommerfeld_coefficient_mJ_per_K2_per_mol_of_atoms": 2.36, "density_g_per_cm3": 6.76, "volume_Å3_per_atom": 25.1, "magnetic_order": "none", "dimensions_of_bonding": 3, "is_polar": true, "nearest_neighbours_Å": {"Rh–Si": 2.51, "La–Rh": 2.97, "La–Si": 3.06}, "neighbours": {"La1": "3 Rh (1 at 2.97 and 2 at 3.16 Å), 4 Si at 3.24 Å and 6 La (2 at 3.68 and 4 at 3.81 Å)", "La2": "3 Si (2 at 3.06 and 1 at 3.12 Å), 4 Rh at 3.20 Å and 6 La (2 at 3.68 and 4 at 3.81 Å)", "Rh": "2 Si at 2.51 Å (117° apart) and 7 La (1 at 2.97, 2 at 3.16 and 4 at 3.20 Å)", "Si": "2 Rh at 2.51 Å (117° apart) and 7 La (2 at 3.06, 1 at 3.12 and 4 at 3.24 Å)"}, "lowest_mixture_of_other_formulas": [{"formula": "La5RhSi2", "space_group": "Pnma", "share_of_atoms": 0.462, "formation_energy_eV_per_atom": -0.703, "structure_is_by_analogy": true}, {"formula": "LaRhSi", "space_group": "P2_13", "share_of_atoms": 0.404, "formation_energy_eV_per_atom": -1.054, "structure_is_from": "the Materials Project"}, {"formula": "La4Rh3", "space_group": "I-43d", "share_of_atoms": 0.135, "formation_energy_eV_per_atom": -0.736, "structure_is_from": "the Materials Project"}], "energy_above_that_mixture_meV_per_atom": 49}, "notes_on_the_results": {"notes": ["No lower state came from starting with parallel or opposed spins. The first, coarse run had moments, which died in the relaxation."]}, "run_times": {"relaxation_and_ground_state": ["The learned potential PET-MAD, first guess at the structure, which DFT may not use (4 atoms): 12 s on 4 vCPUs (Intel Xeon).", "r²SCAN single point, 16 runs: from 4 s (4 atoms, 320 k-points, light settings) to 42 s (8 atoms, 168 k-points, spin-polarised, light settings) on 4 vCPUs, summing to 5.7 min.", "r²SCAN relaxation, 2 runs (4 atoms): 72 s (2,200 k-points, 8 steps) and 3.8 min (420 k-points, spin-polarised, 9 steps) on 4 vCPUs.", "r²SCAN single point with band energies (4 atoms, 480 k-points, bands at 347 k-points): 17 s on 16 vCPUs (Intel Xeon).", "Together these used 48 vCPU-minutes."]}}